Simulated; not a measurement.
{"formula": "Na2CrTi2Te6", "space_group": "P-1", "property": "magnetic ground state among collinear orders", "method": {"name": "r²SCAN+rVV10", "program": "dft", "known_error": "On metals of V to Ni other than oxides and halides in our tests, it told rightly whether a magnet has a net moment or is an antiferromagnet in 82 of 96, made strong magnets' net moments 14% too large on average, and gave moments to 13 of 22 that have no magnetic order. Its competing phases and elements may have used any of our builds. Put on one zero, their energies agreed within 0.13 meV per atom in nine of ten, but about one magnetic run in fifty ended in another state."}, "notes": ["The moments are spins alone, and a site's is that within a sphere whose radius is about 0.4 of its atom's shortest bond.", "A label such as Te1 counts that element's sites, in the structure's order.", "The values with spin–orbit coupling rest on a further run, with no atom moved and the spins started along c. All the others leave it out.", "In our tests, without rVV10, r²SCAN made most magnetic metals' net moments too large, a few by over half. A weak moment can be several times too large, and even a large one may not be real."], "caution": "Some of these results are doubtful; see the notes after them.", "structure": {"cell": {"a": 6.819, "b": 6.848, "c": 7.905, "alpha": 72.31, "beta": 82.29, "gamma": 60.38}, "sites": [["Na", "2i", 0.3264, 0.8242, 0.4956], ["Cr", "1a", 0, 0, 0], ["Ti", "2i", 0.3518, 0.3, 0.0008], ["Te", "2i", 0.0007, 0.7375, 0.7956], ["Te", "2i", 0.3128, 0.086, 0.7726], ["Te", "2i", 0.3315, 0.5915, 0.2053]], "relaxed_in": "r²SCAN+rVV10", "starting_structure": "a calculated one from the Alexandria database"}, "values": {"magnetic_order": "ferromagnetic", "kind_of_order_is_decided_in_this_method": false, "net_moment_μB_per_formula_unit": 4.0, "magnetisation_T": 0.15, "site_moments_μB": {"Cr": 3.13, "Ti": 0.55, "Te1": -0.07, "Te2": -0.08, "Te3": -0.07}, "spin_polarisation_at_fermi_level_percent": null, "with_spin_orbit": {"sizes_of_spin_moments_μB": {"Cr": 3.14, "Ti": 0.58}, "net_spin_moment_μB_per_formula_unit": 4.1}, "without_it_on_the_same_k_points": {"sizes_of_spin_moments_μB": {"Cr": 3.13, "Ti": 0.56}, "net_spin_moment_μB_per_formula_unit": 4.0}, "list_of_orders_from_another_structure_or_filling": [{"order": "parallel spins", "energy_meV_per_magnetic_atom": 0}, {"order": "spins opposed in none of the Cr–Ti pairs at 3.85 Å, none of the Ti–Ti pairs at 3.85 Å and half at 7.82 Å", "energy_meV_per_magnetic_atom": 0.3}, {"order": "spins opposed in none of the Cr–Ti pairs at 3.85 Å, none of the Ti–Ti pairs at 3.85 Å and all at 7.82 Å", "energy_meV_per_magnetic_atom": 0.6}, {"order": "Cr opposed to Ti (spins opposed in all of the Cr–Ti pairs at 3.85 Å, none of the Ti–Ti pairs at 3.85 Å and none at 7.82 Å)", "energy_meV_per_magnetic_atom": 15.4}]}, "ground_state": {"method": "r²SCAN+rVV10", "program": "dft", "energy_above_hull_meV_per_atom": 22}, "notes_on_the_results": {"notes": ["By their coarse meshes of k-points, the list's energies can be several meV off.", "The runs in the list of orders had another structure, spin state or filling of the orbitals than the ground state, so their energies don't measure the coupling of its spins.", "The crystal's relaxation began in space group C2/m with 11 atoms in the primitive cell, and didn't keep that symmetry.", "The magnetic order is undecided, since an order that lay near or below parallel spins in rougher runs has no final run on this structure. The values are for the lowest that has one.", "This is the lowest state found from 14 collinear starts. The list's distances and energies, per Cr or Ti atom, are from rougher runs with fewer k-points, on the structure to which parallel spins first relaxed. With the two compared states relaxed and with the full k-points, the best other state (spins opposed in all of the Cr–Ti pairs at 3.85 Å, half of Ti–Ti at 3.85 Å and half at 7.82 Å) lies 8.5 meV per Cr or Ti atom higher. The list leaves out further states, from +15.5 up.", "Parallel spins gain 21 meV per Cr or Ti atom by a distortion that changes the crystal's symmetry, to which an opposed order led.", "Another order, which lay 0.6 meV per Cr or Ti atom above parallel spins in the rougher runs, has no final run on this state's structure. So their lead may be smaller.", "The ground state's bands, in r²SCAN+rVV10, touch or overlap only slightly, and that functional can close a real gap.", "No value is given for the spin polarisation at the Fermi level, since the states vary too steeply with energy there for an average to describe them."]}}